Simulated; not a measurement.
{"formula": "HoIr2", "space_group": "Fd-3m", "property": "relaxed structure and ground state", "method": {"name": "PBE0", "program": "our DFT code", "in_general": "The crystal is relaxed with density functional theory in our DFT code, a plane-wave PAW code, using PBE0, a hybrid functional with a quarter of exact exchange, with spin. DFT starts from a learned potential's guess (PET-MAD or PET-OMat) where that lies near the starting structure, and from the starting structure too where the guess goes far. A few collinear magnetic orders are tried wherever a moment survives, and the relaxation keeps the starting symmetry unless such an order lowers it. All this is at 0 K, for perfectly ordered crystals, without zero-point energy, spin–orbit coupling, a Hubbard U or long-range dispersion forces. Here r²SCAN relaxes each crystal first and searches its magnetic orders. PBE0 then relaxes it again on a coarser k-mesh, and its energy is corrected to the usual mesh by the change that r²SCAN shows between the two. In HSE06, where we tested it, that leaves an error of about 2 meV per atom in an insulator, and up to 20 in a metal. Where both functionals give a crystal no moments and a gap of over 0.15 eV, and r²SCAN shows that the coarser mesh displaces its structure, that is corrected in the same way.", "caveats": ["Holding 4f in the core can leave false steps in formation energy against La and Lu, which keep it in the valence. We haven't measured them in PBE0. A frozen 4f shell overstates the lanthanides' contraction. In our r²SCAN tests against measured cells, insulators' volumes were typically 2% too large with Pr or Nd and 1 to 2% too small with Dy to Tm, against 0.5% too large with Y, La or Lu.", "Our PAW files hold the 4f electrons of Ho in the core, as those of a trivalent ion, so its 4f moments and levels are left out unless a method treats that shell by name."]}, "notes": ["Ho is calculated as trivalent, with its 4f electrons held in the core, so their moment and levels are left out. Its PAW file is pslibrary's, regenerated by Quantum ESPRESSO 7.5's atomic code with an added f projector that was set by agreement with VASP.", "Holding 4f in the core can leave false steps in formation energy against La and Lu, which keep it in the valence. We haven't measured them in PBE0. A frozen 4f shell overstates the lanthanides' contraction. In our r²SCAN tests against measured cells, insulators' volumes were typically 2% too large with Pr or Nd and 1 to 2% too small with Dy to Tm, against 0.5% too large with Y, La or Lu.", "PBE0 began from r²SCAN's result, and ran on a coarser k-mesh. Its energy is corrected to the usual mesh by the change that r²SCAN shows between the two, which in a metal leaves it uncertain by 5 to 20 meV per atom."], "structure": {"origin_choice": 2, "cell": {"a": 7.492}, "sites": [["Ho", "8a", 0.125, 0.125, 0.125], ["Ir", "16d", 0.5, 0.5, 0.5]], "relaxed_in": "PBE0", "starting_structure": "a measured one from the Crystallography Open Database", "before_relaxation": {"space_group": "Fd-3m", "origin_choice": 2, "cell": {"a": 7.503}, "sites": [["Ho", "8a", 0.125, 0.125, 0.125], ["Ir", "16d", 0.5, 0.5, 0.5]]}}, "values": {"volume_Å3_per_atom": 17.52, "density_g_per_cm3": 17.35, "band_gap_eV": 0.0, "magnetic_order_without_4f_moments": "none"}, "measured": ["Measured at an unlisted temperature: a = 7.503 Å (Felcher and Koehler, Physical Review 131, 1518, 1963; COD 1523599). The relaxed volume is 0.4% smaller."], "notes_on_the_results": {"notes": ["Relaxed HoIr₂: space group Fd-3m, 6 atoms in the primitive cell, 17.52 Å³ per atom, 17.35 g/cm³", "Neighbours: Ho has 12 Ir at 3.11 Å and 4 Ho at 3.24 Å. Ir has 6 Ir at 2.65 Å and 6 Ho at 3.11 Å [icosahedron].", "Formation energy: −0.912 eV per atom, from hcp Ho (space group P6_3/mmc, with weak ferrimagnetic 5d moments in PBE0) and fcc Ir (space group Fm-3m).", "Magnetism: no moments. Ho's 4f moment is left out, since its 4f electrons are held in the core. No lower state with moments came from a search in r²SCAN, or from a start with high spins in PBE0.", "r²SCAN had relaxed the crystal to 17.63 Å³ per atom.", "Band gap (PBE0): none, so it is a metal."]}, "run_times": {"this_calculation": ["Our DFT code, r²SCAN single point, 7 runs (6 atoms): from 7 s (7×7×7 k-mesh, light settings) to 11 s (1,024 k-points) on 4 vCPUs (Intel Xeon), summing to 65 s.", "Our DFT code, r²SCAN relaxation (6 atoms, 7×7×7 k-mesh, 5 steps): 13 s on 4 vCPUs (Intel Xeon).", "Our DFT code, PBE0 single point, 3 runs (6 atoms, 5×5×5 k-mesh): from 35 s to 60 s (spin-polarised) on 16 vCPUs (AMD EPYC), summing to 2.4 min.", "Our DFT code, PBE0 relaxation (6 atoms, 5×5×5 k-mesh, 4 steps): 83 s on 16 vCPUs (AMD EPYC).", "Together these used 65 vCPU-minutes."]}}